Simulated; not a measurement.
{"material": "monolayer MoSe₂ on TiTe₂", "family": "contacts to monolayer semiconductors", "design": {"channel": "MoSe2", "contact": "TiTe2", "face": null}, "system": "monolayer MoSe₂ on TiTe₂", "channel": "MoSe₂", "contact": "TiTe₂", "contact_structure": "1T", "contact_face": "(0001)", "method": "One unstrained sheet on a slab of the contact, relaxed in r²SCAN+rVV10 by our DFT code, with 0.1 eV of Gaussian smearing, from a structure that the learned potential PET-MAD had chosen and relaxed. The free sheet's HSE06 band edges, with spin–orbit shifts from r²SCAN in VASP, are placed by the electrostatic potential at the sheet's innermost atoms. The values are the cells' weighted mean.", "check_against_measurements": {"summary": "Against published spectra of 18 monolayers on clean conductors (such as those of Bruix et al.), hole barriers were 0.20 eV off (root mean square, and 0.64 at worst), and the change from one channel to another 0.13 eV off, while three monolayer transistors' electron barriers (Xing et al. and Liu et al.) were 0.16 to 0.63 eV under the calculated ones. The change from one contact to another is much less sure: in those spectra it was 0.23 eV off, no better than predicting no change (0.20), and in devices, mostly of thicker flakes that were calculated as one sheet, it was 0.34 eV off against 0.42, a gain that rests on one laboratory's series, with only 5 of 14 large calculated changes measured at half their size or more. One more measured contact gave no result, as its relaxation didn't settle. A later comparison, with one spectrum each of MoSSe, WSSe, PtTe₂, phosphorene, arsenene and PbI₂ (such as that of Sakano et al.), was worse: their hole barriers were 0.38 eV off (0.73 for phosphorene), and a change of channel 0.41 eV, against 0.73 for predicting none. Beyond those, only the dichalcogenides of Mo and W, PtSe₂, InSe and GaSe were compared. The other properties, the metallic compounds and most of the other contacts weren't.", "properties": {"electron barrier": {"bar": "missed, with an error of 0.23 eV in a change of contact in spectra, against 0.20 for predicting no change, though it met the bar in devices and, over all the spectra, for a change of channel", "least_change_taken_as_resolved": "0.45 eV"}, "hole barrier": {"bar": "missed, with an error of 0.23 eV in a change of contact in spectra, against 0.20 for predicting no change, though it met the bar in devices and, over all the spectra, for a change of channel", "least_change_taken_as_resolved": "0.45 eV"}}, "failed": {"a barrier's change between two contacts, against spectra": "an error in a change of 0.23 eV, against a bar of 0.40 and 0.20 for predicting no change, though it beat that against devices"}}, "limits": "This is an ideal, clean and static contact to an undoped sheet, unlike a metal that is evaporated straight onto one. The free sheet's edges are moved rigidly, which leaves out the contact's screening of the gap and the mixing of their states. Barriers read from transistors can be far lower. Only pure Fe, Co and Ni have spin, and no charge density wave is looked for. The sheet can shift one thin slab's work function by up to about 0.3 eV.", "definitions": "The electron barrier is the sheet's conduction edge less the Fermi level, and the hole barrier the Fermi level less its valence edge. The spacing is between the two facing planes of atoms. The work of separation parts the two without letting either relax.", "free_sheet": {"structure": "2H", "lattice_A": [3.304, 3.304], "ionisation_energy_eV": 5.622, "electron_affinity_eV": 3.817}, "values": {"electron_barrier_eV": 1.142, "hole_barrier_eV": 0.663, "work_function_of_slab_underside_eV": 5.03, "vacuum_level_change_on_adding_sheet_eV": -0.066, "rigid_work_of_separation_J_per_m2": 0.278, "spacing_between_outer_planes_A": 3.613}, "cells": [{"contact_thickness": "2 layers", "contact_strains": [0.0081, 0.0081], "area_A2": 37.81, "weight": 0.552, "values": {"electron_barrier_eV": 1.168, "hole_barrier_eV": 0.638, "work_function_of_slab_underside_eV": 5.06, "vacuum_level_change_on_adding_sheet_eV": -0.07, "rigid_work_of_separation_J_per_m2": 0.276, "spacing_between_outer_planes_A": 3.617}, "largest_force_eV_per_A": 0.025, "structure_from_learned_potential": {"cell_A": [[6.607, 0.0, 0.0], [-3.304, 5.722, 0.0], [0.0, 0.0, 31.026]], "symbols": ["Mo", "Se", "Se", "Mo", "Se", "Se", "Mo", "Se", "Se", "Mo", "Se", "Se", "Te", "Te", "Te", "Ti", "Ti", "Ti", "Te", "Te", "Te", "Te", "Te", "Te", "Ti", "Ti", "Ti", "Te", "Te", "Te"], "positions_A": [[1.595, 4.207, 22.37], [1.593, 6.111, 24.026], [1.593, 6.112, 20.711], [-0.057, 7.067, 22.368], [-0.057, 8.973, 24.025], [-0.056, 8.979, 20.714], [4.897, 4.206, 22.37], [4.9, 6.112, 24.026], [4.905, 6.112, 20.712], [3.246, 7.058, 22.37], [3.246, 8.97, 24.022], [3.248, 8.966, 20.727], [0.005, -0.007, 17.079], [3.317, 1.896, 17.074], [0.012, 3.822, 17.057], [1.118, 1.892, 15.386], [-2.191, 3.802, 15.38], [1.12, 5.714, 15.366], [5.52, 1.908, 13.676], [2.215, 3.808, 13.676], [2.209, -0.001, 13.676], [0.0, 0.0, 10.402], [3.304, 1.907, 10.402], [0.0, 3.815, 10.402], [1.101, 1.907, 8.703], [-2.202, 3.815, 8.703], [1.101, 5.722, 8.703], [5.506, 1.907, 7.0], [2.202, 3.815, 7.0], [2.202, 0.0, 7.0]]}, "structure_after_dft": {"cell_A": [[6.607, 0.0, 0.0], [-3.304, 5.722, 0.0], [0.0, 0.0, 31.026]], "symbols": ["Mo", "Se", "Se", "Mo", "Se", "Se", "Mo", "Se", "Se", "Mo", "Se", "Se", "Te", "Te", "Te", "Ti", "Ti", "Ti", "Te", "Te", "Te", "Te", "Te", "Te", "Ti", "Ti", "Ti", "Te", "Te", "Te"], "positions_A": [[1.594, 4.205, 22.342], [1.593, 6.111, 23.999], [1.591, 6.111, 20.677], [-0.055, 7.069, 22.339], [-0.056, 8.975, 23.998], [-0.057, 8.98, 20.681], [4.9, 4.205, 22.341], [4.903, 6.112, 23.998], [4.905, 6.112, 20.678], [3.248, 7.057, 22.341], [3.247, 8.968, 23.997], [3.246, 8.963, 20.695], [0.003, -0.002, 17.072], [3.313, 1.896, 17.072], [0.01, 3.826, 17.053], [1.112, 1.9, 15.382], [-2.196, 3.808, 15.382], [1.113, 5.72, 15.363], [5.515, 1.911, 13.694], [2.211, 3.81, 13.694], [2.205, -0.001, 13.694], [0.0, 0.0, 10.422], [3.304, 1.907, 10.422], [0.0, 3.815, 10.422], [1.101, 1.907, 8.746], [-2.202, 3.815, 8.746], [1.101, 5.722, 8.746], [5.506, 1.907, 7.05], [2.202, 3.815, 7.05], [2.202, 0.0, 7.05]]}}, {"contact_thickness": "2 layers", "contact_strains": [-0.01, -0.01], "area_A2": 85.07, "weight": 0.448, "values": {"electron_barrier_eV": 1.11, "hole_barrier_eV": 0.695, "work_function_of_slab_underside_eV": 4.993, "vacuum_level_change_on_adding_sheet_eV": -0.061, "rigid_work_of_separation_J_per_m2": 0.281, "spacing_between_outer_planes_A": 3.608}, "largest_force_eV_per_A": 0.01, "structure_from_learned_potential": {"cell_A": [[9.911, 0.0, 0.0], [-4.955, 8.583, 0.0], [0.0, 0.0, 31.242]], "symbols": ["Mo", "Se", "Se", "Mo", "Se", "Se", "Mo", "Se", "Se", "Mo", "Se", "Se", "Mo", "Se", "Se", "Mo", "Se", "Se", "Mo", "Se", "Se", "Mo", "Se", "Se", "Mo", "Se", "Se", "Te", "Te", "Te", "Te", "Te", "Te", "Te", "Ti", "Ti", "Ti", "Ti", "Ti", "Ti", "Ti", "Te", "Te", "Te", "Te", "Te", "Te", "Te", "Te", "Te", "Te", "Te", "Te", "Te", "Te", "Ti", "Ti", "Ti", "Ti", "Ti", "Ti", "Ti", "Te", "Te", "Te", "Te", "Te", "Te", "Te"], "positions_A": [[5.006, 2.304, 22.59], [5.007, 4.215, 24.239], [5.01, 4.206, 20.934], [3.356, 5.171, 22.584], [3.352, 7.076, 24.238], [3.354, 7.074, 20.922], [1.698, 8.023, 22.581], [1.702, 9.931, 24.239], [1.696, 9.927, 20.931], [8.305, 2.308, 22.58], [8.307, 4.214, 24.234], [8.309, 4.213, 20.921], [6.658, 5.168, 22.579], [6.65, 7.074, 24.237], [6.65, 7.08, 20.927], [4.999, 8.032, 22.581], [4.999, 9.938, 24.238], [5.005, 9.944, 20.928], [11.607, 2.312, 22.588], [11.611, 4.22, 24.238], [11.622, 4.219, 20.932], [9.957, 5.168, 22.578], [9.956, 7.072, 24.237], [9.952, 7.076, 20.927], [8.302, 8.026, 22.586], [8.304, 9.935, 24.242], [8.305, 9.94, 20.946], [0.001, -0.003, 17.276], [3.543, 1.23, 17.248], [0.695, 3.673, 17.271], [-2.117, 6.134, 17.273], [7.077, 2.471, 17.27], [4.235, 4.914, 17.272], [1.418, 7.367, 17.279], [1.414, 1.626, 15.541], [4.958, 2.865, 15.54], [2.122, 5.307, 15.55], [-0.698, 7.758, 15.54], [-1.415, 4.084, 15.537], [5.669, 6.536, 15.548], [7.79, 0.406, 15.551], [-0.71, 2.045, 13.81], [2.827, 3.277, 13.812], [0.002, 5.727, 13.808], [-2.832, 8.175, 13.811], [6.369, 4.505, 13.807], [3.537, 6.954, 13.819], [5.668, 0.824, 13.812], [0.0, 0.0, 10.465], [3.54, 1.226, 10.465], [0.708, 3.678, 10.465], [-2.124, 6.131, 10.465], [7.079, 2.452, 10.465], [4.248, 4.905, 10.465], [1.416, 7.357, 10.465], [1.416, 1.635, 8.736], [4.956, 2.861, 8.736], [2.124, 5.313, 8.736], [-0.708, 7.766, 8.736], [-1.416, 4.087, 8.736], [5.663, 6.54, 8.736], [7.787, 0.409, 8.736], [-0.708, 2.044, 7.0], [2.832, 3.27, 7.0], [0.0, 5.722, 7.0], [-2.832, 8.174, 7.0], [6.371, 4.496, 7.0], [3.54, 6.948, 7.0], [5.663, 0.817, 7.0]]}, "structure_after_dft": {"cell_A": [[9.911, 0.0, 0.0], [-4.955, 8.583, 0.0], [0.0, 0.0, 31.242]], "symbols": ["Mo", "Se", "Se", "Mo", "Se", "Se", "Mo", "Se", "Se", "Mo", "Se", "Se", "Mo", "Se", "Se", "Mo", "Se", "Se", "Mo", "Se", "Se", "Mo", "Se", "Se", "Mo", "Se", "Se", "Te", "Te", "Te", "Te", "Te", "Te", "Te", "Ti", "Ti", "Ti", "Ti", "Ti", "Ti", "Ti", "Te", "Te", "Te", "Te", "Te", "Te", "Te", "Te", "Te", "Te", "Te", "Te", "Te", "Te", "Ti", "Ti", "Ti", "Ti", "Ti", "Ti", "Ti", "Te", "Te", "Te", "Te", "Te", "Te", "Te"], "positions_A": [[5.007, 2.305, 22.525], [5.012, 4.218, 24.175], [5.014, 4.207, 20.863], [3.361, 5.171, 22.516], [3.355, 7.078, 24.17], [3.355, 7.076, 20.849], [1.699, 8.024, 22.513], [1.704, 9.931, 24.174], [1.694, 9.928, 20.86], [8.305, 2.309, 22.512], [8.309, 4.216, 24.168], [8.31, 4.215, 20.849], [6.66, 5.171, 22.512], [6.651, 7.078, 24.171], [6.652, 7.084, 20.854], [5.002, 8.036, 22.512], [4.999, 9.941, 24.172], [5.005, 9.949, 20.856], [11.61, 2.315, 22.523], [11.615, 4.224, 24.174], [11.624, 4.22, 20.861], [9.961, 5.169, 22.511], [9.958, 7.073, 24.172], [9.951, 7.076, 20.856], [8.304, 8.03, 22.52], [8.305, 9.938, 24.181], [8.305, 9.942, 20.879], [0.001, -0.009, 17.26], [3.544, 1.223, 17.232], [0.694, 3.674, 17.248], [-2.118, 6.126, 17.252], [7.083, 2.466, 17.251], [4.236, 4.912, 17.25], [1.419, 7.36, 17.258], [1.412, 1.632, 15.534], [4.956, 2.867, 15.532], [2.119, 5.312, 15.533], [-0.703, 7.761, 15.529], [-1.418, 4.089, 15.518], [5.665, 6.54, 15.534], [7.787, 0.411, 15.539], [-0.709, 2.039, 13.821], [2.828, 3.27, 13.825], [0.002, 5.723, 13.816], [-2.832, 8.172, 13.823], [6.367, 4.499, 13.818], [3.538, 6.95, 13.828], [5.667, 0.82, 13.825], [0.0, 0.0, 10.54], [3.54, 1.226, 10.54], [0.708, 3.678, 10.54], [-2.124, 6.131, 10.54], [7.079, 2.452, 10.54], [4.248, 4.905, 10.54], [1.416, 7.357, 10.54], [1.416, 1.635, 8.835], [4.956, 2.861, 8.835], [2.124, 5.313, 8.835], [-0.708, 7.766, 8.835], [-1.416, 4.087, 8.835], [5.663, 6.54, 8.835], [7.787, 0.409, 8.835], [-0.708, 2.044, 7.11], [2.832, 3.27, 7.11], [0.0, 5.722, 7.11], [-2.832, 8.174, 7.11], [6.371, 4.496, 7.11], [3.54, 6.948, 7.11], [5.663, 0.817, 7.11]]}}], "run_times": ["starting structure from the learned potential PET-MAD, 2 runs (30 to 69 atoms): 20 to 26 s each on 16 vCPUs (AMD EPYC, Intel Xeon).", "r²SCAN+rVV10 relaxation in our DFT code, 2 runs (30 to 69 atoms): 145 to 453 s each on 16 vCPUs (AMD EPYC).", "r²SCAN+rVV10 single point in our DFT code (30 atoms): 56 s on 16 vCPUs (AMD EPYC).", "r²SCAN+rVV10 single points on the whole and its two parts in our DFT code, 2 runs (30 to 69 atoms): 88 to 126 s each on 16 vCPUs (AMD EPYC, Intel Xeon).", "r²SCAN+rVV10 single point in our DFT code (69 atoms): 134 s on 60 vCPUs (AMD EPYC)."]}